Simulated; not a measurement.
{"material": "perovskite SrTiO₃, as a (111) film clamped to the lattice of SrVO₃", "wanted": "its permittivity, soft modes and gap, as a capacitor's dielectric", "series": ["perovskite SrTiO₃, as a (hkl) film clamped to the lattice of SrVO₃: the film's plane changes", "perovskite SrTiO₃, as a (111) film clamped to the lattice of an electrode: the electrode changes"], "method": "Plane-wave PAW DFT in VASP 6.6.1 (a patched build, r10), at 0 K and without spin, in a neutral periodic cell, Sr₄Ti₄O₁₂. It has a cutoff of 600 eV, mostly the GW potentials, a correction for Pulay stress, and 16 k-points, moved a quarter of a step off Γ. The learned potential PET-MAD searched for distortions from 33 shaken starts, and PBEsol relaxed its lowest minimum. Each functional relaxed the atoms and the lattice itself, and went on downhill wherever a vibration at Γ was unstable, alone or with a strain, whose stiffness was taken from the learned potential. So only distortions with this cell's period were tried. The film is a bulk cell with no surfaces, which can stretch and shear out of its plane. Its strain is counted from the stress-free cell's lattice in the same functional, made cubic at its own volume, and is positive in tension. The electrode gives only its lattice, which is relaxed in that functional without spin. The misfit is between the two crystals' lattices, each averaged to its ideal phase's symmetry. Force constants are by central differences: along all 57 directions in PBEsol, and along the soft and polar ones (12 in r²SCAN+rVV10 and 13 in the LDA) in the others, with PBEsol's between the rest. Optical permittivities and Born charges are by perturbation theory, which VASP doesn't have for meta-GGAs. So each permittivity that is labelled r²SCAN+rVV10 has that functional's structure and forces, but PBEsol's optical part and Born charges on that structure. For fields of 1 MV/cm, the atoms are relaxed at fixed strain under the field's forces on their zero-field Born charges, with the symmetry that the field leaves. Gaps are on a finer mesh through Γ. A hybrid's is for the r²SCAN+rVV10 structure, as PBEsol's gap there plus the hybrid's change from it on a coarse mesh. The dielectric-dependent hybrid is PBE0 with its share of exact exchange set to 1 over PBEsol's mean optical permittivity there.", "definitions": "Permittivities are relative and at fixed strain, for one domain with classical ions at 0 K, and have no part from moving walls, hopping defects or carriers. a, b and c are the conventional axes of the ideal perovskite structure, as this cell deforms them. Where it shears them, values along a, b and c are along the three perpendicular directions that lie nearest to them. A mean is a third of the trace. A numerical range is for every force constant being 0.1 eV/Å² stiffer or softer, and a permittivity is given as over a value where a direction that carries a dipole is too flat to resolve. The permittivity between two fields is the change in electric displacement over the change in field, each applied to the relaxed cell. An axis's soft mode is the lowest transverse vibration that gives at least a tenth of the ions' permittivity along it, or else the one that gives most. Where several give about a tenth, a slight change in the forces can change which that is. Even with no strain, a film's plane can split equal vibrations, and so their share. A negative frequency is an imaginary one. A polar distortion is one that allows a polarisation which the ions on their ideal sites wouldn't, and may be only a dopant's off-centring. Shifts are from the nearest ideal sites, less the anions' mean shift. Their polarisation has no part from the electrons, and includes that of the atoms that move around a dopant or vacancy, which isn't ferroelectricity. Space groups hold within 0.012 Å, and coordinations are Hoppe's effective ones. A cell's framework is the bonds of the cations on Ti's sites, up to 1.3 times each one's mean length. The cell counts as its phase while it keeps most of the ideal framework's bonds, gains few others, and keeps roughly its shape, so it may be tilted, distorted, or rebuilt around a dopant.", "known_errors": ["Against measurements, where the first method is judged by marks that were set beforehand. In these checks alone, a cell with any polar distortion counts as having a 1/ε of 0, since none of the measured crystals is ferroelectric.", "1/ε of titanates and KTaO₃ at room temperature, in r²SCAN+rVV10, PBEsol and the LDA: 5 values are off by a mean 46%, 61% and 32%, or with signs −43%, −61% and −12% (mark 20%). That misses. Scored again afterwards, with each polar cell's own permittivity: 5 values are off by a mean 36%, 42% and 32%, or with signs −33%, −41% and −12%.", "1/ε of rutile, titanates and BaZrO₃ under 50 K, in r²SCAN+rVV10, PBEsol and the LDA: 6 values are off by a mean 32%, 49% and 31%, or with signs −27%, −49% and −2.7% (mark 20%). That misses.", "1/ε between undoped oxides or their axes, in r²SCAN+rVV10, PBEsol and the LDA: 20 changes are off by 23%, 24% and 26% of their mean size (mark 50%); the sign is right in 20, 20 and 20 of 20 (mark 80%). That passes. Scored again afterwards, with each polar cell's own permittivity: 20 changes are off by 24%, 26% and 26% of their mean size; the sign is right in 20, 19 and 20 of 20.", "Whether a crystal, alloy or strained film is ferroelectric when cold, in r²SCAN+rVV10, PBEsol and the LDA: it's right in 17, 15 and 17 of 19 (mark 80%). That passes.", "Anatase's soft mode under strain, with no measurement on strained rutile, in r²SCAN+rVV10, PBEsol and the LDA: 3 changes are off by 113%, 121% and 62% of their mean size (mark 50%); the sign is right in 3, 3 and 3 of 3 (mark 100%). That misses.", "SrTiO₃'s permittivity between ±1 MV/cm at room temperature, from a fit that is probably extrapolated, and which of two directions in rutile a field lowers more, in r²SCAN+rVV10, PBEsol and the LDA: 1 value is off by 39%, 54% and 17%, or with signs 39%, 54% and 17% (mark 30%); the sign is right in 1, 1 and 1 of 1 (mark 100%). That misses.", "Undoped oxides' soft modes at room temperature, in r²SCAN+rVV10, PBEsol and the LDA: 11 values are off by a mean 17%, 27% and 15%, or with signs −14%, −27% and −9% (mark 15%). That misses.", "Lattice constants from rutile to RuO₂, IrO₂ and SnO₂, in r²SCAN+rVV10, PBEsol and the LDA: 6 changes are off by 10%, 17% and 16% of their mean size (mark 20%); the sign is right in 6, 6 and 6 of 6 (mark 100%). That passes.", "Undoped oxides' lattice constants at room temperature, in r²SCAN+rVV10, PBEsol and the LDA: 12 values are off by a mean 0.2%, 0.3% and 1.2%, or with signs −0.2%, −0.3% and −1.2% (mark 0.5%). That passes.", "Undoped oxides' optical permittivity, which for the first method is PBEsol's on its structure, in r²SCAN+rVV10, PBEsol and the LDA: 7 values are off by a mean 15%, 16% and 15%, or with signs 15%, 16% and 15% (mark 10%). That misses.", "Undoped oxides' gaps, mostly optical ones, in HSE06, the dielectric-dependent hybrid, r²SCAN+rVV10, PBEsol and the LDA: 18 values are off by a mean 8%, 6%, 29%, 42% and 40%, or with signs −2.6%, 3.0%, −29%, −42% and −40% (mark 10%); 11 changes are off by 38%, 20%, 38%, 48% and 43% of their mean size (mark 50%); the sign is right in 10, 11, 10, 9 and 10 of 11 (mark 80%). That passes.", "Undoped SrTiO₃ is slightly ferroelectric here in r²SCAN+rVV10 and PBEsol, but not in the LDA, so a change that undoes this can raise its permittivity. The real crystal isn't polar even when cold, because of its ions' quantum motion, which is left out here.", "A ferroelectric cell's permittivity is that of one frozen domain. So a dopant or strain that makes it more polar can lower it here, and yet raise it at room temperature, by bringing the Curie point nearer. No such permittivity has a check against measurements.", "A finer k-mesh moved a soft mode's force constant by up to 0.1 eV/Å² in rutile, anatase and SrTiO₃, which is about 3% of a permittivity of 100, and 30% of one of 1,000. Equivalent axes can differ by as much. Four cases were repeated whole on finer meshes, which moved their gaps by under 1%.", "In the first 63 repeats in Quantum ESPRESSO, with other potentials, PBEsol's 1/ε differed by a median 3%. Soft crystals differed more: KTaO₃'s permittivity was about 330 here and 2,500 there, and BaO's 109 and 75.", "The learned potential slightly favours polar forms. Of the first 135 cells that were searched again from another seed, two ended lower, by 1 and 4 meV per formula unit. "], "doubts": ["Some of these results are doubtful; see the notes after them."], "static_permittivity_normal_to_the_film": {"r²SCAN+rVV10": 455, "PBEsol": 800, "LDA": 224}, "static_permittivity_along_a_b_c": {"r²SCAN+rVV10": [301, 300, 273], "PBEsol": [540, 510, 434], "LDA": [192, 196, 182]}, "mean_static_permittivity": {"r²SCAN+rVV10": 291, "PBEsol": 497, "LDA": 190}, "principal_static_permittivities": {"r²SCAN+rVV10": [190, 225, 460], "PBEsol": [273, 387, 830], "LDA": [149, 186, 236]}, "optical_permittivity_along_a_b_c": {"PBEsol on the r²SCAN+rVV10 structure": [6.29, 6.29, 6.29], "PBEsol": [6.29, 6.3, 6.29], "LDA": [6.3, 6.31, 6.31]}, "normal to the film": {"static_permittivity's_numerical_range": {"r²SCAN+rVV10": [393, 540], "PBEsol": [620, 1140], "LDA": [208, 243]}, "permittivity_between_fields_of_±1_MV_per_cm": {"r²SCAN+rVV10": 223, "PBEsol": 248, "LDA": 176}, "polarisation_gained_in_each_field_uC_per_cm2": {"r²SCAN+rVV10": [19.66, 19.66], "PBEsol": [21.9, 21.9], "LDA": [15.47, 15.47]}, "energy_stored_in_each_field_J_per_cm3": {"r²SCAN+rVV10": [7.33, 7.33], "PBEsol": [7.33, 7.33], "LDA": [6.89, 6.89]}}, "soft_mode_along_a_b_c_per_cm": {"r²SCAN+rVV10": [77, 77, 77], "PBEsol": [56, 56, 56], "LDA": [104, 104, 119]}, "its_share_of_the_ions'_permittivity": {"r²SCAN+rVV10": [0.64, 0.61, 0.3], "PBEsol": [0.76, 0.63, 0.23], "LDA": [0.57, 0.6, 0.85]}, "the_cell's_lowest_and_highest_optical_vibration_per_cm": {"PBEsol": [43, 846]}, "gap_eV": {"r²SCAN+rVV10": 2.38, "PBEsol": 1.98, "LDA": 2.0, "HSE06": 3.49, "dielectric-dependent hybrid": 3.4}, "dielectric-dependent_hybrid's_share_of_exact_exchange": 0.159, "space_group": {"r²SCAN+rVV10": "P-1", "PBEsol": "P-1", "LDA": "P-1"}, "a_b_c_A": {"r²SCAN+rVV10": [3.856, 3.859, 3.87], "PBEsol": [3.846, 3.858, 3.863], "LDA": [3.81, 3.822, 3.834]}, "angles_deg": {"r²SCAN+rVV10": [88.6, 88.7, 88.8], "PBEsol": [88.5, 88.7, 88.8], "LDA": [88.5, 88.6, 88.8]}, "volume_per_formula_unit_A3": {"r²SCAN+rVV10": 57.55, "PBEsol": 57.28, "LDA": 55.79}, "mean_polar_shift_of_Ti_along_a_b_c_A": {"r²SCAN+rVV10": [0.0, 0.0, 0.0], "PBEsol": [0.0, 0.0, 0.0], "LDA": [0.0, 0.0, 0.0]}, "mean_angle_at_the_anions_that_join_octahedra_deg": {"r²SCAN+rVV10": 171.4, "PBEsol": 169.5, "LDA": 168.8}, "as_a_film": {"normal_along_a_b_c": [0.58, 0.58, 0.58], "electrode's_a_A": {"r²SCAN+rVV10": [3.818], "PBEsol": [3.811], "LDA": [3.776]}, "strain_of_a_that_sets_the_plane_percent": {"r²SCAN+rVV10": [-2.03], "PBEsol": [-2.11], "LDA": [-2.01]}, "mean_stress_in_the_plane_GPa": {"r²SCAN+rVV10": -8.0, "PBEsol": -7.6, "LDA": -7.9}, "energy_over_the_stress-free_cell_meV_per_formula_unit": {"r²SCAN+rVV10": 56.7, "PBEsol": 54.8, "LDA": 54.2}}, "what_explains_them_in_r²SCAN+rVV10": {"by_element": {"Sr": {"mean_bond_A": 2.706, "shortest_bond_A": 2.592, "coordination": 11.4, "largest_shift_A": 0.01, "mean_PBEsol_born_charge_along_a_b_c_e": [2.53, 2.54, 2.56]}, "Ti": {"mean_bond_A": 1.937, "shortest_bond_A": 1.932, "coordination": 6.0, "largest_shift_A": 0.0, "mean_PBEsol_born_charge_along_a_b_c_e": [7.26, 7.26, 7.26]}, "O": {"largest_shift_A": 0.18, "mean_PBEsol_born_charge_along_a_b_c_e": [-3.26, -3.27, -3.27]}}, "framework's_bonds": {"ideal": 24, "lost": 0, "new": 0}, "valence_edge": {"over_the_mean_potential_at_the_oxygen_cores_eV": 122.17, "elements'_shares": {"O": 0.97}}, "conduction_edge": {"over_the_mean_potential_at_the_oxygen_cores_eV": 124.54, "elements'_shares": {"Ti": 0.93}}}, "changes": {"from": "perovskite SrTiO₃, as a (111) film at 0% biaxial strain", "1000 over the static permittivity normal to the film": {"r²SCAN+rVV10": -0.8, "PBEsol": -5.0, "LDA": 3.0, "methods_agree_on_the_sign": "no"}, "1000 over the mean static permittivity": {"r²SCAN+rVV10": 1.9, "PBEsol": -1.3, "LDA": 4.2, "methods_agree_on_the_sign": "no", "note": "In r²SCAN+rVV10 this change is only an estimate, since a direction in the cell that it's compared with is too flat to resolve. With a force constant of 0.02 eV/Å² there, 1000 over that cell's permittivity is 1.5, but it could be from 0 to 2.5."}, "the permittivity between fields of ±1 MV/cm normal to the film": {"r²SCAN+rVV10": -79.0, "PBEsol": -92.0, "LDA": -86.0, "methods_agree_on_the_sign": "yes"}, "the gap, in eV": {"r²SCAN+rVV10": -0.01, "PBEsol": -0.13, "LDA": 0.03, "HSE06": -0.02, "dielectric-dependent hybrid": -0.03, "methods_agree_on_the_sign": "no"}}, "wholly_in_r²SCAN+rVV10": {"method": "The same structure and force constants, with r²SCAN+rVV10's own optical permittivity and Born charges, from finite fields on a k-mesh of their own. In tests in PBEsol, such meshes made the optical permittivity 2 to 3% too low.", "static_permittivity_along_a_b_c": [287, 286, 260], "optical_permittivity_along_a_b_c": [5.59, 5.59, 5.58]}, "r²SCAN+rVV10_structure": {"cell_A": [[3.892, 3.899, 0.103], [3.818, -3.818, 0.0], [-0.074, -0.081, -7.739]], "fractional_positions": {"Sr": "0.9996 0.9984 0.5000; 0.0004 0.0016 0.0000; 0.5004 0.5016 0.5000; 0.4996 0.4984 0.0000", "Ti": "0.0000 0.5000 0.7500; 0.0000 0.5000 0.2500; 0.5000 0.0000 0.7500; 0.5000 0.0000 0.2500", "O": "0.9954 0.4819 0.5000; 0.0046 0.5181 0.0000; 0.2308 0.2305 0.7572; 0.5046 0.0181 0.5000; 0.2692 0.2695 0.2428; 0.4954 0.9819 0.0000; 0.2691 0.7305 0.7385; 0.2309 0.7695 0.2615; 0.7309 0.2695 0.7615; 0.7692 0.7695 0.7428; 0.7691 0.2305 0.2385; 0.7308 0.7305 0.2572"}}, "notes_on_the_results": {"doubts": ["In PBEsol a vibration that carries a dipole is so soft that the static permittivity normal to the film is uncertain by more than 20%.", "The functionals differ more than twofold on the static permittivity normal to the film."]}, "run_times": ["a search with the learned potential PET-MAD, 3 runs (20 atoms): 65 to 157 s each on 16 vCPUs (AMD EPYC).", "PBEsol relaxation in VASP, 5 runs (20 atoms): 125 to 688 s each on 16 vCPUs (AMD EPYC).", "PBEsol forces on displaced atoms in VASP, 5 runs (20 atoms): 560 to 1,289 s each on 16 vCPUs (AMD EPYC).", "r²SCAN+rVV10 relaxation in VASP, 5 runs (20 atoms): 293 to 1,562 s each on 16 vCPUs (AMD EPYC, Intel Xeon).", "PBEsol permittivity and Born charges by perturbation theory in VASP, 3 runs (20 atoms): 623 to 1,308 s each on 16 vCPUs (AMD EPYC).", "r²SCAN+rVV10 forces on displaced atoms in VASP, 6 runs (20 atoms): 395 to 840 s each on 16 vCPUs (AMD EPYC).", "r²SCAN+rVV10 relaxation under constant forces in VASP, 2 runs (20 atoms): 562 to 1,205 s each on 16 vCPUs (AMD EPYC, Intel Xeon).", "r²SCAN+rVV10 levels on a fine mesh in VASP (20 atoms): 247 s on 16 vCPUs (Intel Xeon).", "PBEsol relaxation under constant forces in VASP (20 atoms): 580 s on 16 vCPUs (AMD EPYC).", "PBEsol levels on a fine mesh in VASP, 3 runs (20 atoms): 176 to 203 s each on 16 vCPUs (AMD EPYC).", "LDA relaxation in VASP, 3 runs (20 atoms): 451 to 1,064 s each on 16 vCPUs (AMD EPYC).", "LDA forces on displaced atoms in VASP, 4 runs (20 atoms): 135 to 581 s each on 16 vCPUs (AMD EPYC).", "LDA permittivity and Born charges by perturbation theory in VASP (20 atoms): 485 s on 16 vCPUs (Intel Xeon).", "LDA relaxation under constant forces in VASP (20 atoms): 271 s on 16 vCPUs (AMD EPYC).", "LDA levels on a fine mesh in VASP (20 atoms): 223 s on 16 vCPUs (AMD EPYC).", "HSE06 single point in VASP, 2 runs (20 atoms): 355 to 371 s each on 32 vCPUs (AMD EPYC).", "dielectric-dependent hybrid single point in VASP (20 atoms): 238 s on 32 vCPUs (AMD EPYC).", "r²SCAN+rVV10 permittivity and Born charges in finite fields in VASP (20 atoms): 1,456 s on 32 vCPUs (Intel Xeon)."]}